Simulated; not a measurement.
{"material": "amorphous SiO₂/largely crystalline HfO₂ with an oxide layer of 75% Yb and 25% Ba", "family": "dipole layers between amorphous silica and largely crystalline hafnia", "design": {"dopant": "Ba", "codopant": "Yb", "share": 75}, "added_cations_1e14_per_cm2": {"Ba": 1.81, "Yb": 5.44}, "method": "Learned potentials made this structure. NEP89 quenched the two films, and PET-MAD relaxed them, and then, with every mass set to 25 u, melted the middle of the stack at 5000 K, held it at 3200 K for 4.5 ps, cooled it to 1400 K in 9 ps and then to 100 K, and relaxed it. r²SCAN in VASP at 420 eV (PAW, Γ point, dipole correction) then relaxed it for up to 12 steps, towards 0.12 eV/Å. Atoms tagged 0 stayed where the potentials put them, and those tagged 2 moved as one body. A threshold shift is the vacuum step of a blank, which is the same stack with a layer of HfO₂, less this stack's. The learned potential is poor for open 4f shells, so it melted Lu in place of Yb, and only the DFT relaxation tells the two apart. There Yb is trivalent, with its 4f electrons held in the core, so their levels are left out of the gap. Our DFT code has no PAW file of Eu, Gd or Yb with 4f in the core, so VASP calculated these cells. The undoped ones are our DFT code's.", "check_against_measurements": "This method missed its check: for six elements, differences between mean shifts were 0.32 V off, where 0.25 was allowed and predicting no change gives 0.44. That supports a large change's direction, and not its size. The other quantities are unchecked. No measured shift was compared for Ba. No measured shift was compared for Yb.", "limits": "There is no silicon channel, gate metal or fixed charge, and the layer was put at the interface by hand. The potentials have no explicit long-range electrostatics. PET-MAD's energies favour large dipoles more than r²SCAN's do, so it probably exaggerates differences between layers. The slab's free faces can set its gap. The melt's height is fixed by an assumed volume for each oxide, which the added thickness mostly repeats.", "note": "This is one small glass. Its step scatters from glass to glass by 0.6 to 1.2 V, depending on the layer, so only the mean of many is a prediction. A state's shares are of its weight inside VASP's PAW spheres, and another division would give other shares.", "zero_of_the_shifts": "The blank only adds HfO₂ to HfO₂, which should shift nothing, yet its vacuum step lies 0.26 ± 0.05 V from that of the stack with no layer, for an unknown cause. So the zero of these shifts is unsure by about that much, and those from the blank were mostly more negative than the measured ones.", "threshold_shift_of_all_cells_V": {"mean": -0.688, "standard_error": 0.084, "cells": 128, "mean_from_the_stack_with_no_layer": -0.423}, "r2SCAN": {"vacuum_step_hafnia_less_silica_eV": 0.307, "slab_gap_eV": 3.815, "highest_filled_state_shares": {"O": 0.93, "Si": 0.0, "Hf": 0.07, "Ba": 0.0, "Yb": 0.0}, "lowest_empty_state_shares": {"O": 0.39, "Si": 0.15, "Hf": 0.1, "Ba": 0.03, "Yb": 0.33}, "threshold_shift_V": -2.136, "largest_force_left_eV_per_angstrom": 0.161, "dopants": {"Ba": {"effective_coordination_number": 5.77, "oxygen_bond_angstrom": 2.773, "share_of_its_oxygens_on_Si": 0.42, "share_of_its_oxygens_on_Hf": 0.67}, "Yb": {"effective_coordination_number": 5.21, "oxygen_bond_angstrom": 2.188, "share_of_its_oxygens_on_Si": 0.54, "share_of_its_oxygens_on_Hf": 0.58}}, "Si_O_Si_bridges": 42, "oxygens_on_one_Si": 13, "O_O_bonds": 0}, "structure_from_the_learned_potentials": {"cell_angstrom": [10.5, 10.5, 29.0], "elements": "O O Si O O Si O O O O Si Si O Si O O Si Si Si O Si O O O Si Si O O O O Si Si O O O O Si O O O O O Si O Si Si O Si O O O O Si O O O O O O O O Si O Si Si Si O O Si O O O O O Hf O O O O O O Hf Hf Hf Hf O Hf Hf O O O O O O O Hf O Hf O O O O O O Hf O Hf Hf O O Hf O Hf O O O O O Hf Hf Hf O O Hf O O O Hf O O O Hf Hf O O Hf O O O O Hf Hf O O Ba O Yb O O Yb Yb Ba O O Yb Yb O O O O Yb O O", "tags": "1001110011011110011100101001010001101000000101000011000101100111111101012112212121111221111122222121122112221122212211111111222211122122121122221111111111111111111", "positions_angstrom": [[0.306, 6.257, 16.101], [4.109, 6.675, 7.271], [1.584, 4.051, 7.794], [9.349, 8.108, 11.626], [6.591, 5.984, 11.201], [1.659, 4.122, 10.994], [2.352, 7.379, 5.518], [8.678, 5.124, 7.411], [3.693, 2.041, 9.723], [8.815, 3.622, 9.548], [1.629, 8.667, 6.238], [1.149, 6.807, 14.85], [8.159, 6.522, 13.416], [1.486, 8.977, 9.36], [4.573, 1.449, 12.084], [1.655, 8.47, 7.864], [7.398, 9.168, 8.327], [9.45, 6.752, 12.496], [9.307, 9.496, 10.791], [1.888, 5.569, 11.66], [3.836, 0.393, 6.096], [2.869, 3.189, 7.326], [3.274, 7.821, 12.408], [0.127, 3.354, 7.63], [2.758, 6.848, 11.24], [7.943, 5.652, 6.047], [7.91, 9.407, 5.227], [0.032, 9.531, 9.71], [6.96, 10.434, 7.407], [9.633, 0.119, 11.916], [5.672, 6.67, 7.691], [6.789, 10.482, 5.786], [5.194, 10.15, 5.546], [2.544, 10.163, 9.736], [1.808, 7.704, 10.275], [5.534, 3.272, 6.452], [5.715, 9.65, 14.398], [0.074, 8.82, 5.75], [6.182, 8.06, 8.386], [6.534, 6.389, 6.359], [7.602, 4.289, 5.175], [2.514, 9.981, 5.844], [3.943, 3.288, 6.097], [5.133, 10.379, 10.037], [9.007, 8.393, 5.953], [5.712, 0.359, 11.507], [3.984, 0.674, 7.701], [2.973, 6.073, 6.265], [8.116, 2.613, 7.078], [3.692, 1.853, 5.342], [2.757, 3.223, 11.778], [1.824, 4.292, 9.397], [9.042, 3.619, 7.926], [3.614, 4.779, 5.442], [7.008, 1.477, 5.142], [4.166, 6.342, 10.494], [8.846, 6.849, 5.4], [0.28, 3.356, 11.311], [9.514, 5.575, 11.346], [8.65, 8.45, 7.551], [5.913, 5.393, 8.659], [3.851, 0.513, 9.266], [8.346, 3.398, 12.232], [9.297, 3.991, 11.064], [4.114, 2.679, 11.131], [5.482, 5.346, 10.238], [9.741, 10.102, 16.383], [5.198, 3.844, 10.814], [7.038, 2.917, 5.912], [7.951, 9.518, 9.832], [1.665, 5.462, 7.016], [5.716, 9.565, 12.477], [0.449, 6.034, 23.852], [4.69, 6.28, 16.661], [2.721, 4.264, 19.719], [8.089, 7.775, 21.843], [5.369, 0.78, 22.038], [3.6, 3.156, 15.214], [8.133, 2.524, 23.798], [4.028, 9.775, 20.111], [0.444, 2.534, 23.857], [4.902, 9.501, 18.344], [1.098, 9.703, 16.799], [10.211, 6.019, 18.008], [5.306, 5.85, 18.603], [0.442, 9.537, 23.858], [6.841, 4.275, 23.425], [7.977, 7.676, 19.693], [6.486, 0.292, 18.681], [1.198, 0.048, 18.604], [6.789, 2.536, 20.076], [6.019, 2.055, 16.639], [8.089, 4.273, 21.84], [8.133, 9.52, 23.803], [5.368, 4.28, 22.035], [1.591, 7.785, 23.429], [0.118, 0.782, 22.041], [8.136, 0.965, 19.734], [2.839, 7.791, 21.842], [1.641, 2.588, 19.482], [9.34, 2.588, 20.216], [8.089, 0.772, 21.845], [5.368, 7.783, 22.037], [4.06, 2.452, 20.243], [4.376, 4.902, 15.139], [0.116, 7.785, 22.042], [4.253, 2.53, 22.324], [6.84, 7.775, 23.428], [8.54, 2.231, 15.144], [6.084, 7.899, 18.699], [1.589, 0.785, 23.432], [8.138, 6.019, 23.798], [9.504, 2.529, 22.326], [4.087, 4.049, 18.227], [5.692, 2.528, 23.852], [2.884, 9.536, 23.802], [2.649, 6.134, 14.846], [0.291, 6.804, 13.455], [2.623, 0.851, 19.743], [7.574, 3.352, 16.463], [8.046, 4.195, 19.726], [9.038, 4.432, 17.722], [7.067, 0.068, 14.354], [5.378, 2.432, 18.651], [2.84, 4.283, 21.839], [2.89, 6.035, 23.793], [2.887, 2.538, 23.801], [9.506, 6.029, 22.326], [1.393, 5.322, 18.726], [6.87, 5.886, 19.917], [4.052, 5.885, 20.117], [9.502, 9.532, 22.329], [6.838, 0.775, 23.429], [3.905, 1.01, 18.055], [5.696, 6.028, 23.849], [4.256, 6.032, 22.32], [9.116, 7.659, 18.091], [0.118, 4.28, 22.041], [9.352, 5.96, 20.073], [8.795, 9.557, 20.121], [1.594, 4.282, 23.427], [4.252, 9.532, 22.328], [5.691, 9.528, 23.856], [2.839, 0.789, 21.846], [1.893, 10.158, 13.042], [5.644, 8.013, 14.402], [3.801, 7.976, 15.616], [1.87, 0.666, 15.771], [3.173, 8.88, 17.375], [7.012, 4.846, 13.144], [5.397, 7.42, 12.385], [0.423, 2.457, 17.284], [6.48, 4.426, 15.182], [4.965, 5.49, 13.328], [8.356, 1.336, 13.089], [3.984, 1.236, 15.877], [6.554, 4.17, 18.163], [1.582, 8.39, 15.126], [8.449, 1.794, 17.841], [4.128, 10.162, 14.38], [7.716, 0.264, 16.469], [7.052, 1.159, 11.508], [5.629, 9.736, 16.255]]}, "structure_after_r2SCAN": {"cell_angstrom": [10.5, 10.5, 29.0], "elements": "O O Si O O Si O O O O Si Si O Si O O Si Si Si O Si O O O Si Si O O O O Si Si O O O O Si O O O O O Si O Si Si O Si O O O O Si O O O O O O O O Si O Si Si Si O O Si O O O O O Hf O O O O O O Hf Hf Hf Hf O Hf Hf O O O O O O O Hf O Hf O O O O O O Hf O Hf Hf O O Hf O Hf O O O O O Hf Hf Hf O O Hf O O O Hf O O O Hf Hf O O Hf O O O O Hf Hf O O Ba O Yb O O Yb Yb Ba O O Yb Yb O O O O Yb O O", "tags": "1001110011011110011100101001010001101000000101000011000101100111111101012112212121111221111122222121122112221122212211111111222211122122121122221111111111111111111", "positions_angstrom": [[0.04, 6.428, 15.987], [4.109, 6.675, 7.271], [1.584, 4.051, 7.794], [9.195, 8.152, 11.572], [6.51, 5.952, 11.197], [1.602, 4.13, 11.01], [2.352, 7.379, 5.518], [8.678, 5.124, 7.411], [3.526, 1.995, 9.739], [8.786, 3.602, 9.524], [1.629, 8.667, 6.238], [0.932, 6.928, 14.752], [7.984, 6.531, 13.311], [1.459, 8.941, 9.369], [4.621, 1.517, 12.041], [1.655, 8.47, 7.864], [7.398, 9.168, 8.327], [9.289, 6.778, 12.408], [9.27, 9.55, 10.778], [1.886, 5.561, 11.679], [3.836, 0.393, 6.096], [2.869, 3.189, 7.326], [3.258, 7.877, 12.349], [0.127, 3.354, 7.63], [2.727, 6.852, 11.232], [7.943, 5.652, 6.047], [7.91, 9.407, 5.227], [0.029, 9.558, 9.727], [6.96, 10.434, 7.407], [9.618, 0.162, 11.903], [5.672, 6.67, 7.691], [6.789, 10.482, 5.786], [5.194, 10.15, 5.546], [2.571, 10.074, 9.738], [1.715, 7.651, 10.269], [5.534, 3.272, 6.452], [5.578, 9.785, 14.307], [0.074, 8.82, 5.75], [6.182, 8.06, 8.386], [6.534, 6.389, 6.359], [7.602, 4.289, 5.175], [2.514, 9.981, 5.844], [3.943, 3.288, 6.097], [5.156, 10.449, 9.988], [9.007, 8.393, 5.953], [5.74, 0.423, 11.453], [3.984, 0.674, 7.701], [2.973, 6.073, 6.265], [8.116, 2.613, 7.078], [3.692, 1.853, 5.342], [2.669, 3.183, 11.789], [1.794, 4.284, 9.404], [9.042, 3.619, 7.926], [3.614, 4.779, 5.442], [7.008, 1.477, 5.142], [4.1, 6.367, 10.413], [8.846, 6.849, 5.4], [0.201, 3.406, 11.332], [9.421, 5.625, 11.242], [8.65, 8.45, 7.551], [5.913, 5.393, 8.659], [3.82, 0.496, 9.262], [8.246, 3.452, 12.174], [9.22, 4.032, 11.034], [4.022, 2.683, 11.101], [5.404, 5.356, 10.216], [9.536, 10.369, 16.088], [5.069, 3.852, 10.728], [7.038, 2.917, 5.912], [7.94, 9.584, 9.798], [1.665, 5.462, 7.016], [5.7, 9.624, 12.407], [0.071, 6.317, 23.637], [4.46, 6.504, 16.502], [2.386, 4.543, 19.509], [7.711, 8.058, 21.628], [4.99, 1.062, 21.824], [3.422, 3.298, 15.078], [7.755, 2.806, 23.583], [3.684, 10.049, 19.911], [0.065, 2.817, 23.642], [4.604, 9.76, 18.194], [0.884, 9.934, 16.542], [9.86, 6.271, 17.876], [5.008, 6.106, 18.438], [0.064, 9.819, 23.644], [6.463, 4.557, 23.21], [7.635, 7.946, 19.501], [6.235, 0.461, 18.518], [0.957, 0.297, 18.323], [6.462, 2.78, 19.831], [5.796, 2.216, 16.514], [7.711, 4.555, 21.625], [7.755, 9.803, 23.589], [4.99, 4.562, 21.82], [1.213, 8.068, 23.215], [-0.26, 1.065, 21.826], [7.825, 1.223, 19.556], [2.461, 8.074, 21.628], [1.352, 2.859, 19.155], [8.984, 2.87, 20.029], [7.711, 1.054, 21.63], [4.99, 8.066, 21.822], [3.718, 2.726, 20.034], [4.164, 5.056, 15.048], [-0.262, 8.067, 21.828], [3.875, 2.813, 22.109], [6.461, 8.058, 23.213], [8.332, 2.606, 14.936], [5.751, 8.146, 18.544], [1.211, 1.067, 23.218], [7.76, 6.302, 23.583], [9.126, 2.812, 22.112], [3.769, 4.325, 18.017], [5.314, 2.811, 23.637], [2.506, 9.819, 23.588], [2.426, 6.257, 14.764], [0.13, 6.825, 13.339], [2.306, 1.135, 19.523], [7.34, 3.52, 16.378], [7.708, 4.459, 19.553], [8.75, 4.648, 17.586], [6.919, 0.244, 14.282], [5.03, 2.724, 18.449], [2.462, 4.565, 21.624], [2.511, 6.317, 23.578], [2.509, 2.82, 23.586], [9.128, 6.311, 22.111], [1.066, 5.646, 18.589], [6.551, 6.151, 19.736], [3.721, 6.139, 19.913], [9.124, 9.814, 22.115], [6.46, 1.057, 23.215], [3.634, 1.255, 17.861], [5.318, 6.311, 23.634], [3.878, 6.314, 22.106], [8.73, 7.902, 17.869], [-0.26, 4.562, 21.826], [9.007, 6.251, 19.878], [8.499, 9.82, 19.928], [1.216, 4.565, 23.213], [3.874, 9.815, 22.113], [5.313, 9.81, 23.641], [2.461, 1.071, 21.631], [1.79, 10.256, 12.85], [5.525, 8.146, 14.35], [3.591, 8.137, 15.434], [1.673, 0.848, 15.479], [2.944, 9.158, 17.12], [6.871, 4.814, 13.153], [5.402, 7.474, 12.361], [0.189, 2.694, 16.941], [6.211, 4.598, 15.15], [4.823, 5.58, 13.247], [8.326, 1.413, 13.08], [3.796, 1.36, 15.691], [6.247, 4.423, 17.985], [1.348, 8.526, 14.958], [8.226, 1.966, 17.642], [3.988, 10.289, 14.187], [7.472, 0.377, 16.414], [7.103, 1.183, 11.438], [5.42, 9.929, 16.112]]}, "run_times": ["melt and quench of 2 cells with the learned potential PET-MAD, 64 runs (163 atoms): 3,443 to 9,035 s each on 4 vCPUs (AMD EPYC, Intel Xeon).", "r²SCAN relaxation in VASP, 128 runs (163 atoms): 1,469 to 5,126 s each on 16 vCPUs (AMD EPYC, Intel Xeon).", "HSE06 single point in VASP, 4 runs (163 atoms): 1,320 to 2,649 s each on 16 vCPUs (AMD EPYC, Intel Xeon)."]}